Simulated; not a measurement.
{"formula": "NdAu3Al7", "space_group": "R-3c", "property": "optical response and colour of a metal", "method": {"name": "r²SCAN", "program": "our DFT code", "known_error": "In our tests on 21 metals, its reflectance near 633 nm missed the measured one by 4 percentage points in the median, but by 19 to 28 in copper, TiN and AuAl₂, and in an earlier test by 38 in VN."}, "notes": ["The spectrum is that of independent particles, without local fields or spin–orbit coupling. The free electrons' damping isn't calculated, but taken as 0.1 eV. The transitions between bands are smeared by 0.1 eV, and their lifetimes, which would smooth peaks and dips, are left out.", "A reflectance is a flat surface's at normal incidence, and the colour is that of its mirror reflection in daylight. They and ε are means over polarisations. The film is free-standing and has that mean ε, and the sunlight is AM1.5G. The sphere is far smaller than the wavelength, and a value for a range is a mean over photon energy.", "r²SCAN puts the filled d bands of Au too high, so any transitions from them begin too low, in a true metal by some tenths of an eV. The 4f electrons of Nd are held in the core, so every transition from or to them is missing.", "The lowest plasmon is taken as the first energy at which ε₁ rises through zero with an ε₂ under 2, or under 5 if that zero is sharp. The strongest peak of energy loss can lie far higher. Over 8 eV ε₁ often grazes zero, so the plasmon can be many eV wide, and another zero could have counted. Its energy hasn't been tested against measurement.", "The remaining notes are on the crystal's structure and ground state.", "Nd is calculated as trivalent, with its 4f electrons held in the core, so their moment and levels are left out. Its PAW file is pslibrary's, regenerated with an added f projector that was set by agreement with VASP.", "The ground state's values with spin–orbit coupling are our DFT code's without it, plus the changes that VASP finds in r²SCAN, since our DFT code can't add it with our PAW files that hold 4f electrons in the core."], "values": {"unscreened_plasma_energy_of_free_electrons_eV": 3.62, "least_unscreened_plasma_energy_over_polarisations_eV": 2.34, "polarisation_of_plasmon_and_onset": "across c", "lowest_plasmon_eV": 15.25, "interband_onset_eV": null, "reflectance_percent": {"450 nm": 56, "550 nm": 59, "633 nm": 59, "650 nm": 59}, "permittivity_at_633_nm": {"ε1": 5.7, "ε2": 32}, "interband_ε2": {"0.5 eV": 22, "0.75 eV": 19, "1 eV": 28, "1.25 eV": 31, "1.5 eV": 29, "2 eV": 31, "3 eV": 22, "5 eV": 7.0}, "colour_CIELAB": {"L*": 81, "a*": 0, "b*": 2, "C*": 2}, "sunlight_absorbed_by_an_opaque_piece_percent": 42, "daylight_through_a_10_nm_film_percent": 15, "width_of_hyperbolic_range_eV": 0.0, "absorption_of_a_small_sphere_in_water_um2_per_um3": {"400 to 700 nm": 10, "700 to 1350 nm": 3.3}, "mean_interband_ε2_from_800_to_2500_nm": 26}, "structure": {"cell": {"a": 8.111, "c": 21.089}, "sites": [["Nd", "6b", 0, 0, 0], ["Au", "18e", 0.3225, 0, 0.25], ["Al", "6a", 0, 0, 0.25], ["Al", "36f", 0.0099, 0.2041, 0.1371]], "relaxed_in": "r²SCAN", "starting_structure": "a measured one from the Crystallography Open Database"}, "ground_state": {"method": "r²SCAN", "program": "our DFT code", "energy_above_hull_meV_per_atom": 14, "magnetic_order_without_4f_moments": "none"}, "notes_on_the_results": {"notes": ["The free electrons' plasma energy is 3.62 eV (4.1 across c and 2.3 along c). The plasmon is given for light polarised across c, where the crystal conducts best. That polarisation's ε₁ first rises through zero at 0.73 eV, but with an ε₂ of 26 that is too damped to count as a plasmon. The lowest zero that is sharp, or has little loss, is the plasmon at 15.25 eV.", "Up to 8 eV, the mean ε₂ of the transitions between bands has a local peak of 33 at 1.8 eV. For light polarised across c, the ε₂ of the transitions between bands is already over 1 at 0.3 eV, the lowest energy that is looked at, so no onset is given. A clear window, in which it stays under 1 just above the plasmon, is looked for only where the plasmon lies under 5 eV.", "At 633 nm, depending on the polarisation, it reflects 60% across c and 56% along c, a contrast of 4 points.", "The absorption of a small sphere of it in water has no strong, clear peak between 0.5 and 5 eV, but rises to 62 μm² per μm³ by 5 eV. The sphere's plasmon needs ε₁ near −3.5 and a small ε₂.", "From 2.09 eV to 2.97 eV, ε₁ is negative for one polarisation and positive for another, and that is the widest of several such stretches. But to count as hyperbolic it has to be larger in size than ε₂ in both, and no such range is 0.05 eV wide. Within that stretch it comes nearest at 2.48 eV, where ε is −4.1 + 23i across c and 5.7 + 27i along c."]}, "run_times": {"this_property": ["Our DFT code, r²SCAN single point with independent-particle optics (22 atoms, 162 k-points, 127 empty bands): 35 min on 16 vCPUs (AMD EPYC)."]}}